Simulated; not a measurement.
{"formula": "La6Fe2Au", "space_group": "Immm", "property": "magnetic ground state among collinear orders", "method": {"name": "r²SCAN", "program": "dft", "known_error": "On metals of V to Ni other than oxides and halides in our tests, it told rightly whether a magnet has a net moment or is an antiferromagnet in 82 of 96, made strong magnets' net moments 14% too large on average, and gave moments to 13 of 22 that have no magnetic order. Its competing phases and elements may have used any of our builds. Put on one zero, their energies agreed within 0.13 meV per atom in nine of ten, but about one magnetic run in fifty ended in another state."}, "notes": ["The moments are spins alone, and a site's is that within a sphere whose radius is about 0.4 of its atom's shortest bond.", "A label such as La1 counts that element's sites, in the structure's order.", "The values with spin–orbit coupling rest on a further run, with no atom moved and the spins started along c. All the others leave it out.", "r²SCAN puts the magnetic metals Cr, Fe and Co too low in energy beside many of their compounds, so one that has been made can seem unstable, most of all where that element is among its competing phases.", "Plain r²SCAN's moments in the antiferromagnetic metals that we tested were about right where the measured ones are large, but 1 to 2 μB too high where those are about 2 μB or less. Plain r²SCAN also gives moments, small or large, to many metals that have no magnetic order."], "caution": "Some of these results are doubtful; see the notes after them.", "values": {"magnetic_order": "antiferromagnetic", "kind_of_order_is_decided_in_this_method": true, "net_moment_μB_per_formula_unit": 0.0, "site_moments_μB": {"La1": [0.1, -0.1], "La2": [0.17, -0.17], "La3": [0.17, -0.17], "Fe1": [2.26, -2.26], "Fe2": [2.57, -2.57]}, "with_spin_orbit": {"sizes_of_spin_moments_μB": {"La": 0.15, "Fe": {"from": 2.26, "to": 2.57}}}, "without_it_on_the_same_k_points": {"sizes_of_spin_moments_μB": {"La": 0.15, "Fe": {"from": 2.26, "to": 2.58}}}, "list_of_orders": [{"order": "the ground state's order (spins opposed in none of the Fe1–Fe1 pairs at 2.26 Å, none of the Fe1–Fe2 pairs at 4.10 Å and 2/3 at 6.49 Å)", "energy_meV_per_magnetic_atom": -8.4}, {"order": "spins opposed in none of the Fe1–Fe1 pairs at 2.26 Å, none of the Fe1–Fe2 pairs at 4.10 Å and 1/3 at 6.49 Å", "energy_meV_per_magnetic_atom": -5.8}, {"order": "parallel spins", "energy_meV_per_magnetic_atom": 0}, {"order": "spins opposed in all of the Fe1–Fe1 pairs at 2.26 Å, half of the Fe1–Fe2 pairs at 4.10 Å and 5/6 at 6.49 Å", "energy_meV_per_magnetic_atom": 96}]}, "structure": {"cell": {"a": 9.771, "b": 10.341, "c": 10.409}, "sites": [["La", "8l", 0, 0.2845, 0.2026], ["La", "8m", 0.2262, 0, 0.1771], ["La", "8n", 0.3009, 0.3183, 0], ["Fe", "4g", 0, 0.1085, 0], ["Fe", "4i", 0, 0, 0.3833], ["Au", "2b", 0, 0.5, 0.5], ["Au", "2d", 0.5, 0, 0.5]], "relaxed_in": "r²SCAN", "starting_structure": "a guess, made by putting other elements into a known structure and scaling its cell"}, "ground_state": {"method": "r²SCAN", "program": "dft", "energy_above_hull_meV_per_atom": 118}, "notes_on_the_results": {"notes": ["By their coarse meshes of k-points, the list's energies can be several meV off.", "The crystal's relaxation moved far from the starting structure.", "Spins are parallel out to 4.14 Å, and opposed in all of the Fe1–Fe2 pairs at 6.46 Å and in none at 6.52 Å. The spins form alternating (100) layers, 4.9 Å apart.", "This is the lowest state found from 19 collinear starts. The list's distances and energies, per Fe, are from rougher runs with fewer k-points, on the structure relaxed from parallel spins. With the two compared states relaxed and with the full k-points, this state lies 9.9 meV per Fe below parallel spins. The list leaves out further states, from +13.4 up."]}}